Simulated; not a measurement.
{"material": "amorphous Sr₃₇Al₃₅Si₂₈ oxide", "family": "silicate glasses and oxynitrides", "design": {"base": "Al", "second": "Si", "second_percent": 28, "third": "Sr", "third_percent": 37, "fourth": null, "fourth_percent": 0, "nitrogen": 0}, "nominal_atomic_percent": {"Al": 14.26, "O": 59.27, "Si": 11.41, "Sr": 15.07}, "method": "One cell of this glass, which learned potentials quenched from the melt and DFT then relaxed. One cell's values scatter about the glass's. Springs kept the hot anions from pairing. So fast a quench leaves more disorder than a real glass has, and the composition may really crystallise or unmix. VASP then calculated the cells in r²SCAN+rVV10 at one k-point, without spin. A cell counts as relaxed if no force is over 0.15 eV/Å. A learned potential proposes how the ions follow a strain or a field, and directions in which it slides are pinned. That can leave one cell's modulus a fifth too high. The moduli are Voigt's averages, an upper bound. Neighbours are counted within 1.32 times the cation's usual distance to its three nearest anions, and their means are over the cations. The mean bond length averages each kind of bond's median. The formation energy is from the elements' crystals and molecules, whose runs had their own cutoff and k-meshes, with no correction. The electrons' responses are plain r²SCAN's. The spectrum is of independent electrons on a finer mesh, with the empty bands raised by HSE06's shift. Tauc's line is fitted where α is 30,000 to 200,000 per cm, and no gap is given where it ends well below the cells' lowest transitions. The index is at 633 nm, from ε∞ in a finite field, with that spectrum's dispersion.", "check_against_measurements": {"summary": "Against measurements on dense films and bulk glasses of oxides and oxynitrides, this method's mean error, and its root-mean-square error in a change, were: density 1% low and 5% (45 cases); Young's modulus 18% low and 21% (29 cases); index 1% high and 3% (34 cases); dielectric constant κ 3% low and 37% (76 cases); Tauc gap 13% low and 23% (31 cases, and 1 with no value). Over amorphous materials of all sorts, they were 1% high and 2% for 50 bond lengths, and 1% high and 13% for 53 coordination numbers. No formation energy or thermal conductivity was compared.", "properties": {"density": {"bar": "met", "least_change_taken_as_resolved": "12%"}, "Young's modulus": {"bar": "missed, with an error in a change of 21% (23% among films), against a bar of 11% and 64% for predicting no change", "least_change_taken_as_resolved": "26%"}, "refractive index": {"bar": "missed, with an error in a change of 4.1% among films, against a bar of 3.5% and 19% for predicting no change", "least_change_taken_as_resolved": "7%"}, "dielectric constant κ": {"bar": "missed, with an error in a change of 37% (45% among films), against a bar of 15% and 90% for predicting no change", "least_change_taken_as_resolved": "57%"}, "Tauc gap": {"bar": "missed, with an error in a change of 23%, against a bar of 9% and 39% for predicting no change", "least_change_taken_as_resolved": "26%"}, "mean bond length": {"bar": "missed, with an error in a change of 2.7% among films, against a bar of 2% and 22% for predicting no change", "least_change_taken_as_resolved": "4%"}, "mean coordination number": {"bar": "missed, with an error in a change of 13% (15% among films), against a bar of 10% and 69% for predicting no change", "least_change_taken_as_resolved": "17%"}}}, "atoms_in_the_cell": {"Al": 14, "O": 58, "Si": 11, "Sr": 15}, "density_g_per_cm3": 3.308, "youngs_modulus_gpa": 61.455, "mean_coordination": 4.975, "mean_bond_length_angstrom": 2.133, "formation_energy_ev_per_atom": -3.2, "static_dielectric_constant": 8.618, "refractive_index": 1.616, "tauc_gap_ev": 5.527, "bulk_modulus_gpa": 50.858, "shear_modulus_gpa": 23.662, "electronic_dielectric_constant": 2.568, "hse06_gap_between_levels_at_gamma_ev": 4.239, "failures": [], "structure_from_the_learned_potential": {"cubic_cell_side_angstrom": 11.399, "positions_angstrom": {"Al": [[2.015, 6.997, 1.52], [7.184, 8.043, 3.873], [7.382, 5.753, 9.96], [6.403, 6.263, 1.264], [0.117, 0.351, 1.67], [1.627, 9.586, 6.333], [2.434, 10.705, 11.244], [5.207, 8.076, 6.36], [5.453, 6.061, 7.913], [10.436, 2.516, 3.447], [8.263, 1.593, 5.506], [7.755, 8.264, 8.281], [9.535, 9.125, 5.667], [3.532, 8.505, 8.198]], "O": [[8.345, 7.022, 9.348], [6.978, 9.708, 3.265], [4.333, 0.162, 5.12], [8.322, 4.733, 6.684], [2.828, 7.928, 2.686], [10.297, 1.175, 0.556], [3.805, 9.74, 0.462], [8.754, 0.473, 6.76], [3.035, 7.052, 0.114], [10.62, 5.068, 8.065], [8.307, 4.355, 9.316], [5.303, 0.624, 9.697], [9.583, 2.658, 7.858], [10.662, 0.445, 8.589], [4.281, 8.327, 9.712], [8.549, 11.366, 1.985], [0.011, 3.946, 3.484], [6.974, 2.468, 6.367], [5.695, 5.461, 9.528], [6.833, 4.414, 4.531], [4.032, 6.931, 7.242], [10.118, 8.646, 10.881], [5.581, 7.915, 4.692], [1.877, 5.371, 2.204], [6.534, 7.33, 7.309], [7.448, 1.783, 0.556], [1.835, 8.753, 7.892], [2.482, 8.707, 5.149], [5.595, 4.636, 6.888], [11.323, 1.063, 3.226], [0.151, 6.39, 4.133], [1.875, 5.451, 8.388], [4.561, 9.468, 7.135], [6.997, 9.617, 8.973], [3.801, 2.775, 9.646], [1.651, 0.505, 0.854], [11.311, 9.177, 5.953], [0.389, 7.547, 1.116], [8.035, 0.968, 9.271], [1.913, 11.267, 6.447], [7.421, 0.834, 4.153], [3.92, 1.202, 7.552], [5.24, 4.931, 1.55], [2.508, 2.147, 5.553], [9.038, 8.893, 7.297], [7.689, 5.625, 0.256], [9.608, 2.564, 4.988], [2.276, 5.024, 4.799], [5.567, 7.721, 0.606], [9.286, 10.391, 4.434], [2.662, 0.285, 9.777], [8.697, 7.83, 4.759], [0.995, 3.027, 8.102], [11.183, 10.012, 1.656], [1.146, 9.568, 10.831], [7.184, 6.721, 2.758], [0.416, 4.357, 10.364], [9.06, 2.679, 2.324]], "Si": [[8.081, 10.888, 3.485], [6.889, 4.056, 6.088], [9.216, 1.057, 8.225], [0.666, 4.466, 8.77], [11.37, 8.991, 0.405], [3.216, 0.8, 6.043], [9.209, 4.225, 7.981], [1.1, 5.132, 3.66], [3.88, 1.201, 9.223], [4.183, 8.22, 11.308], [8.853, 1.436, 1.266]], "Sr": [[0.598, 1.778, 10.22], [3.199, 3.734, 7.078], [0.57, 8.71, 3.582], [6.543, 3.002, 2.617], [4.228, 6.034, 3.598], [9.148, 5.516, 4.209], [10.958, 9.468, 8.728], [10.099, 6.177, 11.025], [0.203, 1.611, 6.246], [6.902, 10.611, 10.957], [3.499, 4.785, 10.951], [1.389, 6.71, 6.374], [6.545, 2.706, 9.935], [4.176, 9.744, 3.566], [6.197, 11.266, 7.442]]}}, "structure_relaxed_by_dft": {"cubic_cell_side_angstrom": 11.371, "positions_angstrom": {"Al": [[1.991, 6.98, 1.513], [7.161, 8.017, 3.854], [7.377, 5.736, 9.944], [6.37, 6.233, 1.271], [0.127, 0.389, 1.67], [1.644, 9.57, 6.324], [2.423, 10.684, 11.21], [5.176, 8.056, 6.337], [5.437, 6.047, 7.901], [10.391, 2.532, 3.445], [8.243, 1.582, 5.499], [7.748, 8.221, 8.242], [9.522, 9.104, 5.643], [3.525, 8.485, 8.196]], "O": [[8.349, 6.994, 9.32], [6.97, 9.678, 3.241], [4.372, 0.136, 5.1], [8.287, 4.707, 6.672], [2.813, 7.906, 2.676], [10.28, 1.2, 0.551], [3.772, 9.716, 0.485], [8.759, 0.455, 6.737], [3.002, 7.032, 0.104], [10.603, 5.058, 7.998], [8.305, 4.339, 9.304], [5.305, 0.602, 9.659], [9.587, 2.641, 7.851], [10.671, 0.426, 8.563], [4.282, 8.313, 9.705], [8.534, 11.348, 1.967], [11.342, 3.97, 3.48], [6.962, 2.433, 6.405], [5.689, 5.454, 9.517], [6.786, 4.354, 4.529], [4.014, 6.911, 7.234], [10.043, 8.668, 10.892], [5.559, 7.901, 4.67], [1.857, 5.362, 2.205], [6.518, 7.302, 7.271], [7.418, 1.781, 0.539], [1.833, 8.748, 7.886], [2.491, 8.664, 5.149], [5.571, 4.61, 6.898], [11.311, 1.097, 3.227], [0.133, 6.406, 4.129], [1.875, 5.462, 8.394], [4.548, 9.447, 7.129], [6.988, 9.574, 8.928], [3.796, 2.759, 9.612], [1.659, 0.531, 0.844], [11.299, 9.165, 5.941], [0.367, 7.551, 1.128], [8.042, 0.938, 9.256], [1.932, 11.251, 6.395], [7.405, 0.826, 4.148], [3.928, 1.201, 7.516], [5.195, 4.911, 1.545], [2.558, 2.152, 5.492], [9.028, 8.858, 7.268], [7.666, 5.609, 0.269], [9.574, 2.572, 4.988], [2.237, 5.018, 4.811], [5.535, 7.691, 0.637], [9.287, 10.363, 4.405], [2.661, 0.27, 9.733], [8.671, 7.816, 4.739], [1.009, 3.032, 8.061], [11.162, 10.028, 1.67], [1.122, 9.559, 10.808], [7.148, 6.672, 2.769], [0.376, 4.339, 10.33], [9.022, 2.689, 2.321]], "Si": [[8.072, 10.861, 3.466], [6.854, 4.017, 6.091], [9.221, 1.039, 8.203], [0.661, 4.466, 8.741], [11.317, 8.998, 0.421], [3.248, 0.798, 6.003], [9.192, 4.206, 7.959], [1.076, 5.14, 3.658], [3.883, 1.185, 9.184], [4.16, 8.2, 11.3], [8.826, 1.451, 1.256]], "Sr": [[0.601, 1.772, 10.168], [3.189, 3.741, 7.045], [0.568, 8.711, 3.578], [6.473, 2.998, 2.586], [4.198, 6.003, 3.61], [9.11, 5.493, 4.239], [10.92, 9.418, 8.713], [10.073, 6.171, 11.033], [0.229, 1.614, 6.209], [6.968, 10.58, 10.905], [3.472, 4.754, 10.936], [1.337, 6.707, 6.373], [6.538, 2.686, 9.883], [4.174, 9.705, 3.534], [6.201, 11.224, 7.411]]}}, "run_times": ["melt and quench on the learned potential PET-MAD-S 1.6 (with VASP's single points, to correct its pressure), 6 runs (96 to 101 atoms): 5,260 to 6,472 s each on 4 vCPUs (AMD EPYC).", "r²SCAN+rVV10 relaxation in VASP, 6 runs (96 to 101 atoms): 489 to 2,014 s each on 16 vCPUs (AMD EPYC, Intel Xeon).", "r²SCAN response to a field in VASP, 4 runs (98 to 101 atoms): 697 to 1,885 s each on 16 vCPUs (AMD EPYC, Intel Xeon).", "r²SCAN response to a field in VASP (again, by damped steps, as the Born charges had missed their sum rule), 2 runs (98 to 101 atoms): 2,375 to 2,899 s each on 16 vCPUs (AMD EPYC).", "r²SCAN+rVV10 force constants in VASP, 4 runs (98 to 101 atoms): 644 to 1,050 s each on 16 vCPUs (AMD EPYC).", "r²SCAN+rVV10 elastic constants in VASP, 6 runs (96 to 101 atoms): 613 to 1,692 s each on 16 vCPUs (AMD EPYC, Intel Xeon).", "HSE06 levels in VASP, 4 runs (98 to 101 atoms): 191 to 369 s each on 16 vCPUs (AMD EPYC).", "r²SCAN optical spectrum in VASP, 4 runs (98 to 101 atoms): 728 to 1,068 s each on 16 vCPUs (AMD EPYC, Intel Xeon)."]}